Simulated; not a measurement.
{"formula": "C13H9Cl2NO3S", "space_group": "P-1", "property": "electric field gradients and quadrupole couplings", "method": {"name": "r²SCAN+rVV10", "program": "dft", "known_error": "In our tests on 74 crystals, 83 quadrupole couplings of various elements lay typically 10% from the measured ones, and within 25% four times in five, though small ones can be far off."}, "notes": ["The gradients are for atoms at rest. Vzz is the tensor's principal value of largest size. A coupling is the size of eQVzz/h, for the isotope's tabulated quadrupole moment Q (Stone, IAEA, INDC(NDS)-0833, 2021). A site's number counts its element's sites in the structure's order.", "Our tests had no ²H, and no ¹⁴N in a molecule. Where water or a CH₃, NH₃ or NH₄ group turns, a measured coupling is an average, and can be far smaller.", "The remaining notes are on the crystal's structure and ground state.", "In a crystal of molecules, the gap in r²SCAN+rVV10 was typically 35 to 45% narrower than by G₀W₀ in our tests."], "caution": "Some of these results are doubtful; see the notes after them.", "structure": {"cell": {"a": 6.22, "b": 10.296, "c": 10.804, "alpha": 79.46, "beta": 73.33, "gamma": 84.61}, "sites": [["C", "2i", 0.0081, 0.1727, 0.0219], ["C", "2i", -0.008, 0.5173, 0.7349], ["C", "2i", 0.0032, 0.3947, 0.8319], ["C", "2i", 0.1538, 0.7018, 0.1429], ["C", "2i", 0.151, 0.8126, 0.0483], ["C", "2i", 0.1638, 0.2685, 0.9988], ["C", "2i", 0.16, 0.3791, 0.9039], ["C", "2i", 0.1678, 0.8939, 0.5946], ["C", "2i", 0.2347, 0.9888, 0.6504], ["C", "2i", 0.2961, 0.7767, 0.5803], ["C", "2i", 0.4265, 0.9611, 0.694], ["C", "2i", 0.447, 0.1568, 0.3182], ["C", "2i", 0.4889, 0.7504, 0.623], ["H", "2i", 0.0107, 0.0862, 0.0956], ["H", "2i", 0.0172, 0.9097, 0.5619], ["H", "2i", 0.1394, 0.0818, 0.6606], ["H", "2i", 0.2773, 0.688, 0.1979], ["H", "2i", 0.2733, 0.8874, 0.0286], ["H", "2i", 0.2857, 0.2604, 0.0543], ["H", "2i", 0.2969, 0.4569, 0.6133], ["H", "2i", 0.3, 0.1774, 0.2823], ["H", "2i", 0.4112, 0.341, 0.3875], ["O", "2i", 0.015, 0.7066, 0.4696], ["O", "2i", 0.1571, 0.3976, 0.2463], ["O", "2i", 0.4079, 0.6157, 0.4084], ["N", "2i", 0.1654, 0.5252, 0.6208], ["S", "2i", 0.2156, 0.6587, 0.5058], ["Cl", "2i", 0.3485, 0.501, 0.879], ["Cl", "2i", 0.5106, 0.0763, 0.7671]], "relaxed_in": "r²SCAN+rVV10", "starting_structure": "a measured one from the Crystallography Open Database"}, "values": {"sites": {"C1": {"Vzz_1e21_V_per_m2": 3.12, "asymmetry": 0.08}, "C2": {"Vzz_1e21_V_per_m2": 3.55, "asymmetry": 0.74}, "C3": {"Vzz_1e21_V_per_m2": 1.44, "asymmetry": 0.92}, "C4": {"Vzz_1e21_V_per_m2": 3.03, "asymmetry": 0.25}, "C5": {"Vzz_1e21_V_per_m2": 2.75, "asymmetry": 0.12}, "C6": {"Vzz_1e21_V_per_m2": 2.54, "asymmetry": 0.3}, "C7": {"Vzz_1e21_V_per_m2": -3.27, "asymmetry": 0.6}, "C8": {"Vzz_1e21_V_per_m2": 3.09, "asymmetry": 0.17}, "C9": {"Vzz_1e21_V_per_m2": 2.51, "asymmetry": 0.25}, "C10": {"Vzz_1e21_V_per_m2": -2.12, "asymmetry": 0.24}, "C11": {"Vzz_1e21_V_per_m2": -3.74, "asymmetry": 0.45}, "C12": {"Vzz_1e21_V_per_m2": 2.69, "asymmetry": 0.26}, "C13": {"Vzz_1e21_V_per_m2": 3.41, "asymmetry": 0.22}, "H1": {"Vzz_1e21_V_per_m2": 2.89, "asymmetry": 0.06, "isotope": "2H", "quadrupole_coupling_size_MHz": 0.199, "highest_NQR_line_MHz": 0.152}, "H2": {"Vzz_1e21_V_per_m2": 2.87, "asymmetry": 0.04, "isotope": "2H", "quadrupole_coupling_size_MHz": 0.198, "highest_NQR_line_MHz": 0.151}, "H3": {"Vzz_1e21_V_per_m2": 2.8, "asymmetry": 0.07, "isotope": "2H", "quadrupole_coupling_size_MHz": 0.193, "highest_NQR_line_MHz": 0.149}, "H4": {"Vzz_1e21_V_per_m2": 2.82, "asymmetry": 0.08, "isotope": "2H", "quadrupole_coupling_size_MHz": 0.195, "highest_NQR_line_MHz": 0.15}, "H5": {"Vzz_1e21_V_per_m2": 2.88, "asymmetry": 0.06, "isotope": "2H", "quadrupole_coupling_size_MHz": 0.199, "highest_NQR_line_MHz": 0.152}, "H6": {"Vzz_1e21_V_per_m2": 2.89, "asymmetry": 0.08, "isotope": "2H", "quadrupole_coupling_size_MHz": 0.2, "highest_NQR_line_MHz": 0.154}, "H7": {"Vzz_1e21_V_per_m2": 3.1, "asymmetry": 0.21, "isotope": "2H", "quadrupole_coupling_size_MHz": 0.214, "highest_NQR_line_MHz": 0.172}, "H8": {"Vzz_1e21_V_per_m2": 2.87, "asymmetry": 0.04, "isotope": "2H", "quadrupole_coupling_size_MHz": 0.199, "highest_NQR_line_MHz": 0.151}, "H9": {"Vzz_1e21_V_per_m2": 2.82, "asymmetry": 0.06, "isotope": "2H", "quadrupole_coupling_size_MHz": 0.195, "highest_NQR_line_MHz": 0.149}, "O1": {"Vzz_1e21_V_per_m2": 11.5, "asymmetry": 0.17, "isotope": "17O", "quadrupole_coupling_size_MHz": 7.09, "highest_NQR_line_MHz": 2.11}, "O2": {"Vzz_1e21_V_per_m2": -16.2, "asymmetry": 0.06, "isotope": "17O", "quadrupole_coupling_size_MHz": 10.0, "highest_NQR_line_MHz": 3.0}, "O3": {"Vzz_1e21_V_per_m2": 12.2, "asymmetry": 0.15, "isotope": "17O", "quadrupole_coupling_size_MHz": 7.56, "highest_NQR_line_MHz": 2.26}, "N": {"Vzz_1e21_V_per_m2": -8.33, "asymmetry": 0.45, "isotope": "14N", "quadrupole_coupling_size_MHz": 4.12, "highest_NQR_line_MHz": 3.55}, "S": {"Vzz_1e21_V_per_m2": 5.74, "asymmetry": 0.14, "isotope": "33S", "quadrupole_coupling_size_MHz": 9.64, "highest_NQR_line_MHz": 4.83}, "Cl1": {"Vzz_1e21_V_per_m2": 35.8, "asymmetry": 0.11, "Vzz_axis": "towards a neighbouring C", "isotope": "35Cl", "quadrupole_coupling_size_MHz": 70.8, "highest_NQR_line_MHz": 35.5}, "Cl2": {"Vzz_1e21_V_per_m2": 34.9, "asymmetry": 0.15, "Vzz_axis": "towards a neighbouring C", "isotope": "35Cl", "quadrupole_coupling_size_MHz": 69.0, "highest_NQR_line_MHz": 34.6}}}, "ground_state": {"method": "r²SCAN+rVV10", "program": "dft", "energy_above_hull_meV_per_atom": 297, "magnetic_order": "none"}, "notes_on_the_results": {"notes": ["By Löwdin's projections, Cl1's p orbital along the axis of Vzz holds 1.26 electrons, and the two across it 1.93 each on average; Cl2's p orbital along the axis of Vzz holds 1.27 electrons, and the two across it 1.93 each on average. These counts move charge from anions to cations, so they compare only between sites with like neighbours, and to about 0.03 electron. In our tests such counts followed large changes of a gradient, but not always those of about 10%.", "Where the asymmetry is near 1, Vzz's sign and axis say little.", "The remaining notes are on the crystal's structure and ground state.", "Its volume ends 6% smaller than in the measured structure from which it began. The calculation leaves out thermal and zero-point expansion."]}, "run_times": {"this_property": ["r²SCAN+rVV10 single point with electric field gradients (58 atoms, 72 k-points): 27 s on 16 vCPUs (AMD EPYC).", "r²SCAN+rVV10 single point (58 atoms, 72 k-points): 42 s on 16 vCPUs (AMD EPYC).", "Together these used 18 vCPU-minutes."]}}